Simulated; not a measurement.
{"formula": "Cr5Fe3", "space_group": "Cmmm", "property": "electric field gradients and quadrupole couplings", "method": {"name": "r²SCAN", "program": "dft", "known_error": "In our tests on 74 crystals, none a known magnet or with a U, 83 quadrupole couplings lay typically 10% from the measured ones, but small ones can be far off, and in four salts with nearly degenerate d orbitals Fe's Mössbauer splittings were mostly 1.6 to 3 times too large."}, "notes": ["The gradients are for atoms at rest. Vzz is the tensor's principal value of largest size. A coupling is the size of eQVzz/h, for the isotope's tabulated quadrupole moment Q (Stone, IAEA, INDC(NDS)-0833, 2021). A site's number counts its element's sites in the structure's order.", "The gradients are those of the magnetic state, whose order, uneven filling of the orbitals or slight distortion can give a site a gradient or an asymmetry that the structure's symmetry forbids. Where it makes a site's atoms differ, the largest is given. An NQR line leaves out the hyperfine field of that order, which would split it.", "The remaining notes are on the crystal's structure and ground state.", "r²SCAN puts the magnetic metals Cr, Fe and Co too low in energy beside many of their compounds, so one that has been made can seem unstable, most of all where that element is among its competing phases.", "r²SCAN can give a metal moments that are too large, or that the real one lacks, and can choose the wrong order."], "caution": "Some of these results are doubtful; see the notes after them.", "values": {"sites": {"Cr1": {"Vzz_1e21_V_per_m2": -0.22, "asymmetry": 0.21, "Vzz_axis": "along a", "isotope": "53Cr", "quadrupole_coupling_size_MHz": 0.788, "highest_NQR_line_MHz": 0.397}, "Cr2": {"Vzz_1e21_V_per_m2": 0.27, "asymmetry": 0.8, "Vzz_axis": "along c", "isotope": "53Cr", "quadrupole_coupling_size_MHz": 0.991, "highest_NQR_line_MHz": 0.545}, "Cr3": {"Vzz_1e21_V_per_m2": -0.31, "asymmetry": 0.48, "Vzz_axis": "along a", "isotope": "53Cr", "quadrupole_coupling_size_MHz": 1.12, "highest_NQR_line_MHz": 0.583}, "Fe1": {"Vzz_1e21_V_per_m2": 5.93, "asymmetry": 0.48}, "Fe2": {"Vzz_1e21_V_per_m2": -1.28, "asymmetry": 0.19}}}, "structure": {"cell": {"a": 2.945, "b": 4.195, "c": 16.329}, "sites": [["Cr", "2a", 0, 0, 0], ["Cr", "4k", 0, 0, 0.2562], ["Cr", "4l", 0, 0.5, 0.128], ["Fe", "2d", 0, 0, 0.5], ["Fe", "4l", 0, 0.5, 0.38]], "relaxed_in": "r²SCAN", "starting_structure": "a calculated one from the Alexandria database"}, "ground_state": {"method": "r²SCAN", "program": "dft", "energy_above_hull_meV_per_atom": 170, "magnetic_order": "antiferromagnetic"}, "notes_on_the_results": {"notes": ["By Löwdin's projections, Cr1's d orbitals hold 5.07 electrons, and dxy + dx²−y² − (dxz + dyz)/2 − dz² is 0.00, with z along the axis of Vzz; Cr2's d orbitals hold 5.10 electrons, and dxy + dx²−y² − (dxz + dyz)/2 − dz² is +0.02, with z along the axis of Vzz; Cr3's d orbitals hold 5.08 electrons, and dxy + dx²−y² − (dxz + dyz)/2 − dz² is 0.00, with z along the axis of Vzz. These counts move charge from anions to cations, so they compare only between sites with like neighbours, and to about 0.03 electron. A positive imbalance makes Vzz more positive, but uneven p orbitals, which aren't counted, often outweigh it.", "At Fe1 and Fe2, a coarser mesh of k-points may change the gradient by up to a quarter, or by 0.04 × 10²¹ V/m² where it is small."]}, "run_times": {"this_property": ["r²SCAN single point with electric field gradients, 2 runs (16 atoms, spin-polarised): 34 s (432 k-points) and 71 s (936 k-points) on 16 vCPUs (AMD EPYC).", "r²SCAN single point (16 atoms, 540 k-points, spin-polarised): 34 s on 16 vCPUs (AMD EPYC).", "Together these used 37 vCPU-minutes."]}}